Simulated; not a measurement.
{"formula": "Rh4CuAl5", "space_group": "P4/mmm", "property": "orbital make-up of the electronic states", "method": {"name": "r²SCAN, with Löwdin's projections of the states", "program": "our DFT code", "known_error": "In our tests on 61 crystals, our DFT code and VASP agreed within 0.05 eV on a centre and 1 point on a share nine times in ten, but another choice of orbitals often changes a share by 10 to 60% of itself, and typically moves a centre by 0.1 eV, or by 0.3 for an early metal's d and 0.7 for a metal's p."}, "notes": ["Our DFT code projects the states on free atoms' orbitals, made orthogonal by Löwdin's method, and our own script averages over energy, so counts and shares are approximate.", "A shell's centre is the mean energy of the middle 80% of its filled states, over all its element's atoms, and its marks are the means around their 10% and 90% points. Its count includes its share of the bonds, so a formally empty shell has one too.", "Energies are from the Fermi level, and states are counted down to −12 eV, or −17 for Al 3p. A shell may have gaps between its marks, so its centre is a mean and needn't be a level. Weight in a distant band can pull a mark far out, and the centre too.", "Densities of states are of both spins, and are converged to about 5%, except beside narrow peaks and in dips. Those at the Fermi level are averaged over about 0.1 eV, so beside a steep edge they take in its tail.", "The rest of the states lies in shells that aren't named, such as most elements' outer s, or in no orbital, as between the atoms. Most metals' empty p shells aren't projected on, so their neighbours' counts and shares take in part of that weight."], "values": {"filled_shells": {"Rh 4d": {"electrons_per_atom": 8.5, "centre_eV": -3.51, "lower_mark_eV": -5.9, "upper_mark_eV": -1.8}, "Cu 3d": {"electrons_per_atom": 9.7, "centre_eV": -4.11, "lower_mark_eV": -5.3, "upper_mark_eV": -3.0}, "Al 3p": {"electrons_per_atom": 2.1, "centre_eV": -4.73, "lower_mark_eV": -8.3, "upper_mark_eV": -1.4}}, "states_at_the_fermi_level_per_eV_per_atom": 0.21, "mean_states_per_eV_per_atom_in_ranges_from_the_fermi_level": {"−1.5 to 0 eV": 0.24, "−0.3 to 0 eV": 0.2, "0 to 0.3 eV": 0.24, "0 to 1.5 eV": 0.35}, "shares_at_the_fermi_level_percent": {"Rh 4d": 54, "Al 3p": 30, "Cu 3d": 3, "the rest": 13}, "states_at_the_fermi_level_per_eV_per_atom_of_its_element": {"Rh 4d": 0.29, "Cu 3d": 0.054, "Al 3p": 0.13}}, "structure": {"cell": {"a": 2.965, "c": 14.963}, "sites": [["Rh", "2g", 0, 0, 0.1986], ["Rh", "2g", 0, 0, 0.4], ["Cu", "1a", 0, 0, 0], ["Al", "1d", 0.5, 0.5, 0.5], ["Al", "2h", 0.5, 0.5, 0.0988], ["Al", "2h", 0.5, 0.5, 0.299]], "relaxed_in": "r²SCAN", "starting_structure": "a calculated one from the Open Quantum Materials Database"}, "ground_state": {"method": "r²SCAN", "program": "our DFT code", "energy_above_hull_meV_per_atom": 18, "magnetic_order": "none"}, "notes_on_the_results": {"notes": ["Within 1.5 eV of the Fermi level the density of states, per eV and atom and averaged over about 0.1 eV, is highest (0.55) at +0.55 eV. It stays above half of that from +0.28 to +1.18 eV. Within 1.5 eV of the Fermi level it is lowest (0.19) at −0.20 eV."]}, "run_times": {"this_property": ["Our DFT code, r²SCAN single point with density of states (10 atoms, 432 k-points, 2,420-point k-mesh for the density of states): 14 s on 16 vCPUs (AMD EPYC)."]}}